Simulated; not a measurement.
{"formula": "Zr2ON2", "space_group": "P1", "property": "point defect", "of": {"defect": "C on N's site", "site": ["N", "1a", 0.9777, 0.9957, 0.742]}, "method": {"name": "HSE06 supercell at one k-point, with the atoms held where r²SCAN left them after a search in PBEsol, and corrected for its size", "program": "VASP 6.6.1, with our DFT code for the band gap and the permittivities, and pydefect 0.10.1 for the correction"}, "notes": ["Charges from +3 to −1 were calculated, in a supercell of 80 atoms whose images lie 10.1 Å apart. There, at one mean-value k-point, away from Γ, VASP relaxed 19 defect structures with PBEsol, and then, with r²SCAN, the best at each charge that the defect held. A relaxation stops, often at its first step in the second functional, once it is predicted to gain under 4 meV more in the first or 8 meV in the second, and that gain is counted. One that runs out of steps may have up to 50 meV left. The size correction (after Kumagai and Oba) uses a static permittivity of 26 to 30 by axis. Of three sites it is on the one that is lowest at a charge of −1, by 0.03 and 0.06 eV in PBEsol. Its other charges were started only there, and on another site its levels may differ. Of the 16 sites that N has, only three were calculated.", "VASP then ran HSE06 on six of the defect's structures and on the perfect cell, with the atoms held. Those are the states that were stable in r²SCAN or might become so, and the hybrid hasn't tested any other charge. The valence-band top is the perfect cell's highest level, moved by r²SCAN's step from its k-point to the true top, and the gap of 2.6 eV is HSE06's by our DFT code.", "The remaining notes are on the crystal's structure and ground state.", "The gap in r²SCAN is typically 20 to 30% too narrow, by our tests."], "caution": "Some of these results are doubtful; see the notes after them.", "structure": {"cell": {"a": 8.784, "b": 8.788, "c": 8.79, "alpha": 109.63, "beta": 109.41, "gamma": 109.35}, "sites": [["Zr", "1a", 0, 0, 0], ["Zr", "1a", 0.0012, 0.4944, 0.5106], ["Zr", "1a", 0.0302, 0.2719, 0.8198], ["Zr", "1a", 0.21, 0.2385, 0.5383], ["Zr", "1a", 0.2387, 0.0142, 0.7858], ["Zr", "1a", 0.2442, 0.5279, 0.2992], ["Zr", "1a", 0.2882, 0.8159, 0.0389], ["Zr", "1a", 0.4627, 0.7696, 0.749], ["Zr", "1a", 0.4892, 0.0564, 0.5672], ["Zr", "1a", 0.5119, 0.5708, 0.0764], ["Zr", "1a", 0.529, 0.2729, 0.3287], ["Zr", "1a", 0.7157, 0.7443, 0.5426], ["Zr", "1a", 0.7391, 0.5291, 0.7797], ["Zr", "1a", 0.7413, 0.0186, 0.2923], ["Zr", "1a", 0.7876, 0.3154, 0.0439], ["Zr", "1a", 0.9616, 0.7697, 0.2564], ["O", "1a", 0.0242, 0.7512, 0.0315], ["O", "1a", 0.2342, 0.5567, 0.0456], ["O", "1a", 0.2908, 0.3005, 0.824], ["O", "1a", 0.4725, 0.4809, 0.2714], ["O", "1a", 0.5227, 0.0641, 0.8366], ["O", "1a", 0.7342, 0.2477, 0.2363], ["O", "1a", 0.7813, 0.2852, 0.7797], ["O", "1a", 0.9894, 0.0372, 0.2551], ["N", "1a", 0.0071, 0.2542, 0.0601], ["N", "1a", 0.0186, 0.5684, 0.2999], ["N", "1a", 0.2052, 0.7559, 0.7557], ["N", "1a", 0.2159, 0.9833, 0.5178], ["N", "1a", 0.2618, 0.49, 0.5256], ["N", "1a", 0.2816, 0.0721, 0.0606], ["N", "1a", 0.4769, 0.3012, 0.5524], ["N", "1a", 0.4851, 0.7976, 0.5154], ["N", "1a", 0.5129, 0.0191, 0.324], ["N", "1a", 0.5205, 0.7866, 0.0185], ["N", "1a", 0.7003, 0.5104, 0.012], ["N", "1a", 0.72, 0.7672, 0.8053], ["N", "1a", 0.7611, 0.7989, 0.3323], ["N", "1a", 0.7878, 0.5335, 0.556], ["N", "1a", 0.974, 0.2637, 0.5613], ["N", "1a", 0.9777, 0.9957, 0.742]], "relaxed_in": "r²SCAN", "starting_structure": "a calculated one from the Materials Project"}, "values": {"host_band_gap_eV": 2.65, "stable_charges": null, "transition_levels": [{"charges": "+3/+2", "above_valence_band_eV": 1.13, "below_conduction_band_eV": 1.52}, {"charges": "+2/-1", "above_valence_band_eV": null, "below_conduction_band_eV": null}]}, "ground_state": {"method": "r²SCAN", "program": "our DFT code", "energy_above_hull_meV_per_atom": 0, "magnetic_order": "none"}, "notes_on_the_results": {"notes": ["The study in r²SCAN has these doubts. The closed shell at a charge of +1 came out unstable beside a stable open one, from whose structure it wasn't started. So a lower form or spin of it may have been missed, and its energy and levels aren't settled. That charge may be the lowest in mid-gap, so the energy there isn't settled. The hybrid ran only on its structures, so a level beside a charge of +1 isn't settled here either.", "As the Fermi level rises through the gap, the defect's charge seems to go from +3 to +2, then −1. (+3/+2) lies 1.13 eV above the valence-band top and 1.52 eV below the conduction-band bottom. (+2/−1) isn't settled, and came out 1.17 eV above the valence-band top and 1.48 eV below the conduction-band bottom. It takes more than one electron at once (negative U), and there the charge +1 lies 0.21 eV higher and 0 lies 0.18 eV higher.", "Counting from the valence-band top, the study from r²SCAN's energies, in the same gap, has (+3/+2) at 1.12 eV; (+2/−1) at 1.14 eV. Not all of that study's levels are settled.", "At a charge of −1, it has 4 Zr at 2.12 to 2.20 Å, where N had 4 Zr at 2.12 to 2.20 Å. At a charge of +2, with one unpaired electron and 59% of the atoms' spin on one C and one N, it has 1 N at 1.40 Å and 1 Zr at 2.21 Å, where N had 4 Zr at 2.12 to 2.20 Å (of which 3 Zr are now 2.34 to 3.40 Å away), and lies 1.1 Å off the site. At a charge of +3, with two unpaired electrons and 55% of the atoms' spin on one C and one N, it has 1 N at 1.34 Å and 1 Zr at 2.27 Å, where N had 4 Zr at 2.12 to 2.20 Å (of which 3 Zr are now 2.45 to 3.55 Å away), and lies 1.2 Å off the site.", "No charge more positive than +3 was calculated, though it may reach one, so a level may be missing. Each charge's spin was chosen at a k-point that splits degenerate levels, and in PBEsol unless another came close there, so a higher one may be the true one. Only the nearest neighbours are listed, so longer bonds may be left out.", "In r²SCAN another spin lay about as low at a charge of +3. The hybrid wasn't run with that spin, so such a charge may be more stable than it seems here.", "HSE06 often makes so wide a gap too narrow, by a few tenths of an eV or, in the widest, by over 2 eV, so levels may lie further from one edge or both than is given, and one just inside the true gap may be missed.", "Another form of this crystal is 2 meV per atom lower, so this one may be unstable to a distortion that this supercell can't hold."], "on_the_method": {"known_error": "Only two deep acceptors' levels were checked, which were 0.06 and 0.13 eV deeper than measured."}}, "run_times": {"this_property": ["Our DFT code, r²SCAN single point (40 atoms, 3×3×3 k-mesh): 23 s on 16 vCPUs (Intel Xeon).", "Our DFT code, HSE06 single point with band energies (40 atoms, 3×3×3 k-mesh, bands at 2 k-points): 7.7 min on 32 vCPUs (Intel Xeon).", "Our DFT code, r²SCAN single point with band energies (40 atoms, 48 k-points, bands at 4 k-points): 19 s on 16 vCPUs (Intel Xeon).", "Our DFT code, r²SCAN DFPT Γ-point phonons, permittivity and Born charges with their ground state (40 atoms, 3×3×3 k-mesh, further k-points of its own for the field's response): 8.4 min on 16 vCPUs (Intel Xeon).", "pydefect, finite-size charge corrections, 30 runs: 2 to 5 s each on 4 vCPUs, summing to 74 s.", "Its runs, timed or not, include those on the perfect crystal, and the semilocal search for the defect's structures."]}}